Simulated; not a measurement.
{"formula": "MnCuAl2", "space_group": "P4/mmm", "property": "plasma frequency and Fermi velocity", "method": {"name": "r²SCAN", "program": "The DFT code and BoltzTraP2 26.3.1", "known_error": "In our tests on 28 metals, its plasma frequencies missed the measured ones by 13% in the median and were mostly too high, most of all in the magnets Fe and FeSn, at 1.7 and 2.6 times the measured."}, "notes": ["BoltzTraP2 interpolated the bands from 343 irreducible k-points. The sums over the Fermi surface are at 300 K, without spin–orbit coupling. The plasma frequency is Drude's, unscreened. All electrons are taken to have one mean free path λ, which isn't calculated. Correlations that make electrons heavier are left out.", "These are the figures of the magnetic order that is given, and can change much with that order.", "The remaining notes are on the crystal's structure and ground state.", "r²SCAN can give a metal moments that are too large, or that the real one lacks, and can choose the wrong order."], "values": {"plasma_frequency_eV": 6.21, "rms_fermi_velocity_1e5_m_per_s": 7.58, "resistivity_times_mean_free_path_1e-16_ohm_m2": 10.8, "lowest_plasma_frequency_eV": 5.8, "highest_plasma_frequency_eV": 6.95, "resistivity_times_mean_free_path_along_best_axis_1e-16_ohm_m2": 8.65, "resistivity_times_mean_free_path_along_worst_axis_1e-16_ohm_m2": 12.4, "spin_polarisation_of_current_percent": 45}, "structure": {"cell": {"a": 3.915, "c": 3.468}, "sites": [["Mn", "1a", 0, 0, 0], ["Cu", "1c", 0.5, 0.5, 0], ["Al", "2e", 0, 0.5, 0.5]], "relaxed_in": "r²SCAN", "starting_structure": "a calculated one from the Alexandria database"}, "ground_state": {"method": "r²SCAN", "program": "dft", "energy_above_hull_meV_per_atom": 0, "magnetic_order": "ferromagnetic"}, "notes_on_the_results": {"notes": ["The plasma frequency is 5.80 eV in the ab plane and 6.95 along c, with a root mean square of 6.21.", "The resistivity times λ is 12.4 × 10⁻¹⁶ Ω m² in the ab plane and 8.65 along c, with a harmonic mean of 10.8.", "The mean plasma frequency is 5.28 eV for the majority spin and 3.27 eV for the minority spin, which add in squares. In these sums the two spins have 0.13 and 0.21 states per eV and atom, with root-mean-square velocities of 10.5 and 5.06 × 10⁵ m/s. With one relaxation time, the current's spin polarisation is 45%, in favour of the majority spin.", "The remaining notes are on the crystal's structure and ground state.", "The crystal's relaxation began in space group Cmmm with 4 atoms in the primitive cell, and ended within 0.03 Å of the higher symmetry of space group P4/mmm."]}, "run_times": {"this_property": ["r²SCAN single point with band energies (4 atoms, 3,744 k-points, bands at 140 k-points, spin-polarised): 29 s on 4 vCPUs (Intel Xeon).", "r²SCAN single point with band energies, 2 runs (4 atoms, 3,744 k-points, spin-polarised): 9 s (bands at 320 k-points) and 14 s (bands at 343 k-points) on 16 vCPUs.", "BoltzTraP2, band interpolation and Boltzmann transport, 2 runs (4 atoms, 5 bands): 9 s (140 irreducible k-points) and 10 s (343 irreducible k-points) on 4 vCPUs (AMD EPYC).", "Together these used 9.3 vCPU-minutes."]}}